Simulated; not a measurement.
{"formula": "La2NiGa3", "space_group": "Fmmm", "property": "Bader charges", "method": {"name": "r²SCAN, with Bader's analysis of the density", "program": "our DFT code", "known_error": "In our tests on over 100 crystals, our DFT code's and VASP's mean charges of an element differed by 0.01 e in the median, and by about 0.3 e at most, in perchlorates, where our DFT code's match a calculation with all the electrons."}, "notes": ["A Bader charge is not an oxidation state: in a salt it's usually smaller, and in an alloy it also counts how the atoms share the space.", "Our own script averages the atoms' charges, and gives any maximum of the density on a bond between two like atoms of a non-metal or metalloid to those atoms.", "Electrons between the atoms, as in an electride, count as an atom's unless the density has a maximum there."], "values": {"mean_charges_e": {"La": 1.47, "Ni": -0.76, "Ga": -0.73}, "mean_basin_volumes_Å3": {"La": 23.7, "Ni": 20.1, "Ga": 23.3}}, "structure": {"cell": {"a": 8.665, "b": 8.599, "c": 14.747}, "sites": [["La", "8f", 0.25, 0.25, 0.25], ["La", "8g", 0.2379, 0, 0], ["Ni", "8i", 0, 0, 0.1652], ["Ga", "8i", 0, 0, 0.3289], ["Ga", "16m", 0, 0.2471, 0.0857]], "relaxed_in": "r²SCAN", "starting_structure": "a calculated one from the Alexandria database"}, "ground_state": {"method": "r²SCAN", "program": "our DFT code", "energy_above_hull_meV_per_atom": 76, "magnetic_order": "none"}, "run_times": {"this_property": ["Our DFT code, r²SCAN single point with Bader charges (12 atoms, 360 k-points): 30 s on 16 vCPUs (Intel Xeon)."]}}